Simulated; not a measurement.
{"series": "Ions by the loss of CF3 from Mg(CF3)X, in the gas", "what_changes": "the ligand X", "about": "These values are gathered from the members' own records, and the series may have further members that aren't given here. A pair of members is compared in the methods that have both. The methods disagree on it if two put it in opposite orders, each by more than any stated margin, and it's otherwise too close to tell if one is within that margin. Signs are counted likewise. A percentage is null where the mean size is within the margin. Agreement between methods doesn't show that they're right.", "quantities": [{"quantity": "the threshold at 0 K of dissociative attachment, with the electron on what is lost, in eV", "methods_and_checks": ["A threshold is the least energy that an electron has to bring for the parts at rest, with no barrier or resonance calculated, and a negative one means that the step gives out energy. Single points in PySCF, in a triple-zeta basis with diffuse functions (quadruple zeta for CCSD(T)), on ωB97X-D3(BJ) structures, with a shared spin–orbit shift and, unless the value is vertical, zero-point energy. A member may never have been made. Each ion has the lowest form that any start reached. Other isomers weren't searched for, and may lie lower. Thresholds of attachment aren't checked against measurements."], "members": [{"member": "e⁻ + MgCp(CF3) → MgCp + CF3⁻ (X = Cp)", "ωB97M-V": 1.3, "PBE0-D3(BJ)": 1.25, "r²SCAN-D4": 1.18, "B2GP-PLYP-D3(BJ)": 1.26}, {"member": "e⁻ + Mg(CF3)2 → Mg(CF3) + CF3⁻ (X = CF3, trifluoromethyl)", "ωB97M-V": 1.04, "PBE0-D3(BJ)": 1.03, "r²SCAN-D4": 0.95, "B2GP-PLYP-D3(BJ)": 1.02}, {"member": "e⁻ + Mg(CF3)Cl → MgCl + CF3⁻ (X = Cl)", "ωB97M-V": 1.07, "PBE0-D3(BJ)": 1.05, "r²SCAN-D4": 0.98, "B2GP-PLYP-D3(BJ)": 1.03, "CCSD(T)": 1.07}], "agreement": {"margin": 0.05, "all methods": {"on_each_member's_sign": {"agree": 3, "disagree": 0}, "on_each_pair's_order": {"agree": 2, "disagree": 0, "too_close_to_tell": 1}}, "PBE0-D3(BJ) against ωB97M-V": {"on_each_member's_sign": {"agree": 3, "disagree": 0}, "on_each_pair's_order": {"agree": 2, "disagree": 0, "too_close_to_tell": 1}, "mean_difference": -0.0267, "mean_absolute_difference_as_percent_of_the_mean_size": 2.3, "mean_absolute_difference_in_changes_between_members_as_percent_of_their_mean_size": 15.4}, "r²SCAN-D4 against ωB97M-V": {"on_each_member's_sign": {"agree": 3, "disagree": 0}, "on_each_pair's_order": {"agree": 2, "disagree": 0, "too_close_to_tell": 1}, "mean_difference": -0.1, "mean_absolute_difference_as_percent_of_the_mean_size": 8.8, "mean_absolute_difference_in_changes_between_members_as_percent_of_their_mean_size": 11.5}, "B2GP-PLYP-D3(BJ) against ωB97M-V": {"on_each_member's_sign": {"agree": 3, "disagree": 0}, "on_each_pair's_order": {"agree": 2, "disagree": 0, "too_close_to_tell": 1}, "mean_difference": -0.0333, "mean_absolute_difference_as_percent_of_the_mean_size": 2.9, "mean_absolute_difference_in_changes_between_members_as_percent_of_their_mean_size": 7.7}}}, {"quantity": "the threshold at 0 K of dissociative ionisation, in eV", "methods_and_checks": ["A threshold is the least energy that an electron has to bring for the parts at rest, with no barrier or resonance calculated, and a negative one means that the step gives out energy. Single points in PySCF, in a triple-zeta basis with diffuse functions (quadruple zeta for CCSD(T)), on ωB97X-D3(BJ) structures, with a shared spin–orbit shift and, unless the value is vertical, zero-point energy. A member may never have been made. Each ion has the lowest form that any start reached. Other isomers weren't searched for, and may lie lower. The check that follows covers only the members that are marked as within it. On 16 measured thresholds of dissociative ionisation (of halomethanes, three hydrides and three carbonyls), ωB97M-V is off by a mean of 0.25 eV (2.1%), which passes the limit of 3% that was set beforehand, as do its trends."], "members": [{"member": "e⁻ + MgCp(CF3) → MgCp⁺ + CF3 + 2 e⁻ (X = Cp)", "ωB97M-V": 9.57, "PBE0-D3(BJ)": 9.37, "r²SCAN-D4": 9.31, "B2GP-PLYP-D3(BJ)": 9.5}, {"member": "e⁻ + Mg(CF3)2 → Mg(CF3)⁺ + CF3 + 2 e⁻ (X = CF3, trifluoromethyl)", "ωB97M-V": 10.33, "PBE0-D3(BJ)": 10.08, "r²SCAN-D4": 10.01, "B2GP-PLYP-D3(BJ)": 10.24}, {"member": "e⁻ + Mg(CF3)Cl → MgCl⁺ + CF3 + 2 e⁻ (X = Cl)", "ωB97M-V": 10.54, "PBE0-D3(BJ)": 10.37, "r²SCAN-D4": 10.27, "B2GP-PLYP-D3(BJ)": 10.45, "CCSD(T)": 10.53}], "agreement": {"margin": 0.05, "all methods": {"on_each_member's_sign": {"agree": 3, "disagree": 0}, "on_each_pair's_order": {"agree": 3, "disagree": 0}}, "PBE0-D3(BJ) against ωB97M-V": {"on_each_member's_sign": {"agree": 3, "disagree": 0}, "on_each_pair's_order": {"agree": 3, "disagree": 0}, "mean_difference": -0.207, "mean_absolute_difference_as_percent_of_the_mean_size": 2.0, "mean_absolute_difference_in_changes_between_members_as_percent_of_their_mean_size": 8.2}, "r²SCAN-D4 against ωB97M-V": {"on_each_member's_sign": {"agree": 3, "disagree": 0}, "on_each_pair's_order": {"agree": 3, "disagree": 0}, "mean_difference": -0.283, "mean_absolute_difference_as_percent_of_the_mean_size": 2.8, "mean_absolute_difference_in_changes_between_members_as_percent_of_their_mean_size": 6.2}, "B2GP-PLYP-D3(BJ) against ωB97M-V": {"on_each_member's_sign": {"agree": 3, "disagree": 0}, "on_each_pair's_order": {"agree": 3, "disagree": 0}, "mean_difference": -0.0833, "mean_absolute_difference_as_percent_of_the_mean_size": 0.8, "mean_absolute_difference_in_changes_between_members_as_percent_of_their_mean_size": 2.1}}}, {"quantity": "the threshold at 0 K of dissociative attachment, with the electron on what remains, in eV", "methods_and_checks": ["A threshold is the least energy that an electron has to bring for the parts at rest, with no barrier or resonance calculated, and a negative one means that the step gives out energy. Single points in PySCF, in a triple-zeta basis with diffuse functions (quadruple zeta for CCSD(T)), on ωB97X-D3(BJ) structures, with a shared spin–orbit shift and, unless the value is vertical, zero-point energy. A member may never have been made. Each ion has the lowest form that any start reached. Other isomers weren't searched for, and may lie lower. Thresholds of attachment aren't checked against measurements."], "members": [{"member": "e⁻ + MgCp(CF3) → MgCp⁻ + CF3 (X = Cp)", "ωB97M-V": 2.09, "PBE0-D3(BJ)": 1.85, "r²SCAN-D4": 1.95, "B2GP-PLYP-D3(BJ)": 1.99}, {"member": "e⁻ + Mg(CF3)2 → Mg(CF3)⁻ + CF3 (X = CF3, trifluoromethyl)", "ωB97M-V": 1.26, "PBE0-D3(BJ)": 1.04, "r²SCAN-D4": 1.04, "B2GP-PLYP-D3(BJ)": 1.18}, {"member": "e⁻ + Mg(CF3)Cl → MgCl⁻ + CF3 (X = Cl)", "ωB97M-V": 1.29, "PBE0-D3(BJ)": 1.04, "r²SCAN-D4": 1.1, "B2GP-PLYP-D3(BJ)": 1.21, "CCSD(T)": 1.25}], "agreement": {"margin": 0.05, "all methods": {"on_each_member's_sign": {"agree": 3, "disagree": 0}, "on_each_pair's_order": {"agree": 2, "disagree": 0, "too_close_to_tell": 1}}, "PBE0-D3(BJ) against ωB97M-V": {"on_each_member's_sign": {"agree": 3, "disagree": 0}, "on_each_pair's_order": {"agree": 2, "disagree": 0, "too_close_to_tell": 1}, "mean_difference": -0.237, "mean_absolute_difference_as_percent_of_the_mean_size": 15.3, "mean_absolute_difference_in_changes_between_members_as_percent_of_their_mean_size": 3.6}, "r²SCAN-D4 against ωB97M-V": {"on_each_member's_sign": {"agree": 3, "disagree": 0}, "on_each_pair's_order": {"agree": 2, "disagree": 0, "too_close_to_tell": 1}, "mean_difference": -0.183, "mean_absolute_difference_as_percent_of_the_mean_size": 11.9, "mean_absolute_difference_in_changes_between_members_as_percent_of_their_mean_size": 9.6}, "B2GP-PLYP-D3(BJ) against ωB97M-V": {"on_each_member's_sign": {"agree": 3, "disagree": 0}, "on_each_pair's_order": {"agree": 2, "disagree": 0, "too_close_to_tell": 1}, "mean_difference": -0.0867, "mean_absolute_difference_as_percent_of_the_mean_size": 5.6, "mean_absolute_difference_in_changes_between_members_as_percent_of_their_mean_size": 2.4}}}]}